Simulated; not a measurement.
{"series": "Core levels after adsorption of RuCp2 on bare silicides and aluminides", "what_changes": "the compound", "about": "These values are gathered from the members' own records, and the series may have further members that aren't given here. A pair of members is compared in the methods that have both. The methods disagree on it if two put it in opposite orders, each by more than any stated margin, and it's otherwise too close to tell if one is within that margin. Signs are counted likewise. A percentage is null where the mean size is within the margin. Agreement between methods doesn't show that they're right.", "quantities": [{"quantity": "Ru 3d5/2 binding energy from the Fermi level, in eV", "methods_and_checks": ["Plane-wave PAW DFT in VASP 6.6.1, as the difference of total energies with and without a core hole, corrected on a surface for the hole's periodic images. Each functional takes the same structure, which r²SCAN+rVV10 in our DFT code relaxed, mostly from a learned potential's proposal. Each element's binding energies are tied to one measured line, so the functionals' agreement on their size shows little, and it's their changes between members that test them. The runs have a frozen core, and on our test molecules r²SCAN's 2p shifts of Al, Si, P and S were on average 6 to 7% larger than all-electron PySCF's, by up to 0.6 eV, and some metals' were off by as large a share or more. A small shift whose initial- and final-state parts nearly cancel can be off by a larger one. A member with unlike atoms of an element gives the sort that its note names. Unless the quantity names an element, that atom can be of another element from one member to the next, as the one that binds comes first. Outside metals each face has its own zero, its vacuum level, so a change of binding energy between faces includes that of their potentials, and spectra wouldn't show it as it stands. Members can differ in their site and coverage, and their own records have the known errors."], "members": [{"member": "bare C54-TiSi₂(001)", "note": "3d5/2 of Ru in RuCp2, bonded to 4 C, and to 2 Si and 2 Ti of the surface; its own record has a doubt; its sort is unchecked against measurements", "r²SCAN": 279.25, "RPBE": 279.24, "PBEsol": 279.2}, {"member": "bare NiSi(010), in the setting Pnma, whose b is the shortest axis", "note": "3d5/2 of Ru in RuCp2, bonded to H and 6 C, and to 2 Si and Ni of the surface; its own record has a doubt; its sort is unchecked against measurements", "r²SCAN": 280.08, "RPBE": 280.03, "PBEsol": 279.99}, {"member": "bare RuAl(110)", "note": "3d5/2 of Ru in RuCp2, bonded to 6 C, and to 2 Ru and 2 Al of the surface; its own record has a doubt; its sort is unchecked against measurements", "r²SCAN": 279.7, "RPBE": 279.66, "PBEsol": 279.64}], "agreement": {"margin": 0.1, "all methods": {"on_each_member's_sign": {"agree": 3, "disagree": 0}, "on_each_pair's_order": {"agree": 3, "disagree": 0}}, "RPBE against r²SCAN": {"on_each_member's_sign": {"agree": 3, "disagree": 0}, "on_each_pair's_order": {"agree": 3, "disagree": 0}, "mean_difference": -0.0333, "mean_absolute_difference_as_percent_of_the_mean_size": 0.0, "mean_absolute_difference_in_changes_between_members_as_percent_of_their_mean_size": 4.8}, "PBEsol against r²SCAN": {"on_each_member's_sign": {"agree": 3, "disagree": 0}, "on_each_pair's_order": {"agree": 3, "disagree": 0}, "mean_difference": -0.0667, "mean_absolute_difference_as_percent_of_the_mean_size": 0.0, "mean_absolute_difference_in_changes_between_members_as_percent_of_their_mean_size": 4.8}}}, {"quantity": "shift from free RuCp2's Ru bonded to 10 C, in eV", "methods_and_checks": ["Plane-wave PAW DFT in VASP 6.6.1, as the difference of total energies with and without a core hole, corrected on a surface for the hole's periodic images. Each functional takes the same structure, which r²SCAN+rVV10 in our DFT code relaxed, mostly from a learned potential's proposal. Each element's binding energies are tied to one measured line, so the functionals' agreement on their size shows little, and it's their changes between members that test them. The runs have a frozen core, and on our test molecules r²SCAN's 2p shifts of Al, Si, P and S were on average 6 to 7% larger than all-electron PySCF's, by up to 0.6 eV, and some metals' were off by as large a share or more. A small shift whose initial- and final-state parts nearly cancel can be off by a larger one. A member with unlike atoms of an element gives the sort that its note names. Unless the quantity names an element, that atom can be of another element from one member to the next, as the one that binds comes first. Outside metals each face has its own zero, its vacuum level, so a change of binding energy between faces includes that of their potentials, and spectra wouldn't show it as it stands. Members can differ in their site and coverage, and their own records have the known errors."], "members": [{"member": "bare C54-TiSi₂(001)", "note": "3d5/2 of Ru in RuCp2, bonded to 4 C, and to 2 Si and 2 Ti of the surface; counted from free RuCp2's Ru bonded to 10 C; its own record has a doubt; its sort is unchecked against measurements", "r²SCAN": -2.76, "RPBE": -2.76, "PBEsol": -2.67}, {"member": "bare NiSi(010), in the setting Pnma, whose b is the shortest axis", "note": "3d5/2 of Ru in RuCp2, bonded to H and 6 C, and to 2 Si and Ni of the surface; counted from free RuCp2's Ru bonded to 10 C; its own record has a doubt; its sort is unchecked against measurements", "r²SCAN": -0.96, "RPBE": -1.09, "PBEsol": -0.99}, {"member": "bare RuAl(110)", "note": "3d5/2 of Ru in RuCp2, bonded to 6 C, and to 2 Ru and 2 Al of the surface; counted from free RuCp2's Ru bonded to 10 C; its own record has a doubt; its sort is unchecked against measurements", "r²SCAN": -1.32, "RPBE": -1.41, "PBEsol": -1.27}], "agreement": {"margin": 0.1, "all methods": {"on_each_member's_sign": {"agree": 3, "disagree": 0}, "on_each_pair's_order": {"agree": 3, "disagree": 0}}, "RPBE against r²SCAN": {"on_each_member's_sign": {"agree": 3, "disagree": 0}, "on_each_pair's_order": {"agree": 3, "disagree": 0}, "mean_difference": -0.0733, "mean_absolute_difference_as_percent_of_the_mean_size": 4.4, "mean_absolute_difference_in_changes_between_members_as_percent_of_their_mean_size": 7.2}, "PBEsol against r²SCAN": {"on_each_member's_sign": {"agree": 3, "disagree": 0}, "on_each_pair's_order": {"agree": 3, "disagree": 0}, "mean_difference": 0.0367, "mean_absolute_difference_as_percent_of_the_mean_size": 3.4, "mean_absolute_difference_in_changes_between_members_as_percent_of_their_mean_size": 6.7}}}, {"quantity": "C 1s binding energy from the Fermi level, in eV", "methods_and_checks": ["Plane-wave PAW DFT in VASP 6.6.1, as the difference of total energies with and without a core hole, corrected on a surface for the hole's periodic images. Each functional takes the same structure, which r²SCAN+rVV10 in our DFT code relaxed, mostly from a learned potential's proposal. Each element's binding energies are tied to one measured line, so the functionals' agreement on their size shows little, and it's their changes between members that test them. The runs have a frozen core, and on our test molecules r²SCAN's 2p shifts of Al, Si, P and S were on average 6 to 7% larger than all-electron PySCF's, by up to 0.6 eV, and some metals' were off by as large a share or more. A small shift whose initial- and final-state parts nearly cancel can be off by a larger one. A member with unlike atoms of an element gives the sort that its note names. Unless the quantity names an element, that atom can be of another element from one member to the next, as the one that binds comes first. Outside metals each face has its own zero, its vacuum level, so a change of binding energy between faces includes that of their potentials, and spectra wouldn't show it as it stands. Members can differ in their site and coverage, and their own records have the known errors."], "members": [{"member": "bare C54-TiSi₂(001)", "note": "1s of C in RuCp2, bonded to H and 2 C, and to Si of the surface; its own record has a doubt; its sort is unchecked against measurements", "r²SCAN": 284.18, "RPBE": 284.2, "PBEsol": 284.3}, {"member": "bare NiSi(010), in the setting Pnma, whose b is the shortest axis", "note": "1s of C in RuCp2, bonded to H, 2 C and Ru, and to Ni of the surface; its own record has a doubt; its sort is unchecked against measurements", "r²SCAN": 284.68, "RPBE": 284.67, "PBEsol": 284.8}, {"member": "bare RuAl(110)", "note": "1s of C in RuCp2, bonded to H and 2 C, and to Al and Ru of the surface; its own record has a doubt; its sort is unchecked against measurements", "r²SCAN": 284.4, "RPBE": 284.43, "PBEsol": 284.55}], "agreement": {"margin": 0.1, "all methods": {"on_each_member's_sign": {"agree": 3, "disagree": 0}, "on_each_pair's_order": {"agree": 3, "disagree": 0}}, "RPBE against r²SCAN": {"on_each_member's_sign": {"agree": 3, "disagree": 0}, "on_each_pair's_order": {"agree": 3, "disagree": 0}, "mean_difference": 0.0133, "mean_absolute_difference_as_percent_of_the_mean_size": 0.0, "mean_absolute_difference_in_changes_between_members_as_percent_of_their_mean_size": 8.0}, "PBEsol against r²SCAN": {"on_each_member's_sign": {"agree": 3, "disagree": 0}, "on_each_pair's_order": {"agree": 3, "disagree": 0}, "mean_difference": 0.13, "mean_absolute_difference_as_percent_of_the_mean_size": 0.0, "mean_absolute_difference_in_changes_between_members_as_percent_of_their_mean_size": 6.0}}}, {"quantity": "shift from free RuCp2's C bonded to H, 2 C and Ru, in eV", "methods_and_checks": ["Plane-wave PAW DFT in VASP 6.6.1, as the difference of total energies with and without a core hole, corrected on a surface for the hole's periodic images. Each functional takes the same structure, which r²SCAN+rVV10 in our DFT code relaxed, mostly from a learned potential's proposal. Each element's binding energies are tied to one measured line, so the functionals' agreement on their size shows little, and it's their changes between members that test them. The runs have a frozen core, and on our test molecules r²SCAN's 2p shifts of Al, Si, P and S were on average 6 to 7% larger than all-electron PySCF's, by up to 0.6 eV, and some metals' were off by as large a share or more. A small shift whose initial- and final-state parts nearly cancel can be off by a larger one. A member with unlike atoms of an element gives the sort that its note names. Unless the quantity names an element, that atom can be of another element from one member to the next, as the one that binds comes first. Outside metals each face has its own zero, its vacuum level, so a change of binding energy between faces includes that of their potentials, and spectra wouldn't show it as it stands. Members can differ in their site and coverage, and their own records have the known errors."], "members": [{"member": "bare C54-TiSi₂(001)", "note": "1s of C in RuCp2, bonded to H and 2 C, and to Si of the surface; counted from free RuCp2's C bonded to H, 2 C and Ru; its own record has a doubt; its sort is unchecked against measurements", "r²SCAN": -2.14, "RPBE": -2.16, "PBEsol": -2.08}, {"member": "bare NiSi(010), in the setting Pnma, whose b is the shortest axis", "note": "1s of C in RuCp2, bonded to H, 2 C and Ru, and to Ni of the surface; counted from free RuCp2's C bonded to H, 2 C and Ru; its own record has a doubt; its sort is unchecked against measurements", "r²SCAN": -0.69, "RPBE": -0.81, "PBEsol": -0.69}, {"member": "bare RuAl(110)", "note": "1s of C in RuCp2, bonded to H and 2 C, and to Al and Ru of the surface; counted from free RuCp2's C bonded to H, 2 C and Ru; its own record has a doubt; its sort is unchecked against measurements", "r²SCAN": -0.94, "RPBE": -1.01, "PBEsol": -0.87}], "agreement": {"margin": 0.1, "all methods": {"on_each_member's_sign": {"agree": 3, "disagree": 0}, "on_each_pair's_order": {"agree": 3, "disagree": 0}}, "RPBE against r²SCAN": {"on_each_member's_sign": {"agree": 3, "disagree": 0}, "on_each_pair's_order": {"agree": 3, "disagree": 0}, "mean_difference": -0.07, "mean_absolute_difference_as_percent_of_the_mean_size": 5.6, "mean_absolute_difference_in_changes_between_members_as_percent_of_their_mean_size": 6.9}, "PBEsol against r²SCAN": {"on_each_member's_sign": {"agree": 3, "disagree": 0}, "on_each_pair's_order": {"agree": 3, "disagree": 0}, "mean_difference": 0.0433, "mean_absolute_difference_as_percent_of_the_mean_size": 3.4, "mean_absolute_difference_in_changes_between_members_as_percent_of_their_mean_size": 4.8}}}, {"quantity": "shift from the substrate's own line, of a surface atom that the species has changed, in eV", "methods_and_checks": ["Plane-wave PAW DFT in VASP 6.6.1, as the difference of total energies with and without a core hole, corrected on a surface for the hole's periodic images. Each functional takes the same structure, which r²SCAN+rVV10 in our DFT code relaxed, mostly from a learned potential's proposal. Each element's binding energies are tied to one measured line, so the functionals' agreement on their size shows little, and it's their changes between members that test them. The runs have a frozen core, and on our test molecules r²SCAN's 2p shifts of Al, Si, P and S were on average 6 to 7% larger than all-electron PySCF's, by up to 0.6 eV, and some metals' were off by as large a share or more. A small shift whose initial- and final-state parts nearly cancel can be off by a larger one. A member with unlike atoms of an element gives the sort that its note names. Unless the quantity names an element, that atom can be of another element from one member to the next, as the one that binds comes first. Outside metals each face has its own zero, its vacuum level, so a change of binding energy between faces includes that of their potentials, and spectra wouldn't show it as it stands. Members can differ in their site and coverage, and their own records have the known errors."], "members": [{"member": "bare C54-TiSi₂(001)", "note": "2p3/2 of surface Ti bonded to 8 Si, and to C and Ru of the species; its own record has a doubt; its sort is unchecked against measurements", "r²SCAN": 0.64, "RPBE": 0.6, "PBEsol": 0.61}, {"member": "bare NiSi(010), in the setting Pnma, whose b is the shortest axis", "note": "2p3/2 of surface Ni bonded to 4 Si, and to 2 C of the species; its own record has a doubt; its sort is unchecked against measurements", "r²SCAN": -0.74, "RPBE": -0.72, "PBEsol": -0.7}, {"member": "bare RuAl(110)", "note": "3d5/2 of surface Ru bonded to 6 Al and 4 Ru, and to 2 C of the species; its own record has a doubt; its sort is unchecked against measurements", "r²SCAN": 0.3, "RPBE": 0.28, "PBEsol": 0.27}], "agreement": {"margin": 0.1, "all methods": {"on_each_member's_sign": {"agree": 3, "disagree": 0}, "on_each_pair's_order": {"agree": 3, "disagree": 0}}, "RPBE against r²SCAN": {"on_each_member's_sign": {"agree": 3, "disagree": 0}, "on_each_pair's_order": {"agree": 3, "disagree": 0}, "mean_difference": -0.0133, "mean_absolute_difference_as_percent_of_the_mean_size": 4.8, "mean_absolute_difference_in_changes_between_members_as_percent_of_their_mean_size": 4.3}, "PBEsol against r²SCAN": {"on_each_member's_sign": {"agree": 3, "disagree": 0}, "on_each_pair's_order": {"agree": 3, "disagree": 0}, "mean_difference": -0.00667, "mean_absolute_difference_as_percent_of_the_mean_size": 6.0, "mean_absolute_difference_in_changes_between_members_as_percent_of_their_mean_size": 5.1}}}]}